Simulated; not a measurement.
{"step": "Ru(acac)2* + O* → Ru(acac)* + CH3C(O)2CHC(CH3)O*", "abbreviations": {"acac": "acetylacetonate, C5H7O2"}, "face": "Ru(10-11)", "about": "Part of a network of reactions for the thermal atomic layer deposition of Ru on itself. The slab was cut from the crystal at rev-vdW-DF2's lattice (a = 2.711, c = 4.276 Å), and is 6.5 Å thick, with its lowest 50% of atoms held. In rev-vdW-DF2 its surface energy is 10% above that of the lowest face that was tried, (0001). In rev-vdW-DF2's tests of this slab with Cl, CO and an adatom, a finer k-mesh than the energies' moved an energy of adsorption by up to 0.02 eV (1.0%), a wider cell (where the site was the same) by 0.008 eV (0.4%), and more held layers by 0.09 eV (4.8%), where the percentages are of those energies' mean size.", "method": "Plane-wave PAW DFT in our DFT code. rev-vdW-DF2 made the structures and vibrations, from starts that learned potentials proposed, and r²SCAN+rVV10, optB88-vdW and RPBE are single points on those structures. optB88-vdW is close kin to rev-vdW-DF2, so their agreement shows little, and RPBE has no dispersion, so it binds large fragments too weakly. A star marks what is adsorbed. Each fragment is alone in its cell on a clean face, where a film that grows is crowded and rough. Energies are electronic, with no zero-point energy unless they say so. The slab is Ru96, with its lowest 48 atoms held, in a cell of 1.59 nm² by 25 Å, with a dipole correction. Its k-mesh is 2×2 shifted for structures and 2×2 shifted for energies, which are extrapolated from a Gaussian smearing of 0.2 eV. Each energy had a search for lower electronic states. rev-vdW-DF2's also tested for a magnet, and the other methods have spin only where it found one. Wavenumbers are with the slab held still, so by the reduced mass the stretch of a bond to one of its atoms is too low, by up to about half where that atom is much the lighter. Reactants and products are each at their lowest found, and apart, from runs that aren't among those timed here. Atoms count as bonded within 1.22 times the sum of their covalent radii plus 0.1 Å, and hollows of different stacking aren't told apart.", "search": "The learned potential PET-MAD began 64 scans, and refined the lowest. Another learned potential climbed from 32 copies of the lowest tops. DFT tried 3 of the lowest paths, and a lower one may exist. Moves between sites and conformers are taken to be faster than the step. One calculator jumped between all these structures, which is the likely cause of any warning on its trajectory's energy.", "known_errors": ["Against 15 barriers of small molecules on Ru, Rh, Ir and NiAl, derived from measurements (three are those of functionals that match molecular beams, one of them RPBE), the mean absolute error was 0.41 eV (46% of the mean size) in rev-vdW-DF2, 0.50 (55%) in r²SCAN+rVV10, 0.35 (39%) in optB88-vdW and 0.16 (18%) in RPBE. On average rev-vdW-DF2 put the 7 from the gas 0.56 eV (77%) too low, the 5 splittings on the surface 0.29 eV (31%) too low and the 3 recombinations 0.28 eV (22%) too high. In rev-vdW-DF2, 29 differences between them of over 0.2 eV (0.87 on average) were 58% off, and 86% had the right sign. So rev-vdW-DF2 missed our pass mark (0.2 eV and 25%, with differences under 50% off and 85% right in sign). RPBE met it. Trends between faces are barely tested. No measured case had a halogen, a precursor or a large ligand, or was on Mo or a silicide.", "In all 26 whole reactions that were checked against tabulated enthalpies (of metal halides, carbonyls and RuO₄), all four methods put the way from the gaseous precursor to the film too far uphill, by a mean 1.6 to 1.9 eV a molecule (47% to 57% of the mean size). Their spread doesn't show this error, and how it's shared among the steps is unknown.", "A random 162 steps were searched again on PET-MAD alone, about three times as hard and from another seed. In rev-vdW-DF2 its top was over 0.1 eV lower (about 14% of a typical barrier) in 24, and that much higher in 11. Only 10 of the lower ones were converged saddles that lead to the products, and those were at most 0.5 eV lower.", "As a test of the program alone, VASP made r²SCAN+rVV10 single points on the same structures for 1099 steps of smaller fragments without spin. Its barriers differed from our DFT code's by a mean 0.004 eV (0.6% of their mean size), and by at most 0.03."], "outcome": "On the lowest proposed path DFT couldn't converge this step's saddle, so the barrier is only an estimate, which may be too high or too low. The top is no stationary point: DFT relaxed it with its reacting coordinates held where PET-MAD's path was highest, and with springs on any other bond within the adsorbate that was about to part. Its distances from the slab were held too, as a first relaxation slid away from that point or was otherwise unsound. ", "reaction_energy_eV": {"rev-vdW-DF2": 0.36, "r²SCAN+rVV10": 0.38, "optB88-vdW": 0.26, "RPBE": 0.13, "range": "0.25 eV, 88% of their mean size (0.12 eV without RPBE)", "signs": "agree"}, "in_rev-vdW-DF2": {"apart": {"Ru(acac)2*": "Ru to 4 Ru; C to 1 Ru (×5); O to 1 Ru (×3)", "O*": "O to 3 Ru", "Ru(acac)*": "Ru to 4 Ru; C to 1 Ru (×2); O to 2 Ru", "CH3C(O)2CHC(CH3)O*": "C to 1 Ru (×2); O to 2 Ru (×3)"}, "at_the_top": {"bonds_to_the_slab_Å": {"Ru1–Ru(s)": [2.37, 2.64, 2.65], "C8–Ru(s)": [2.3], "O21–Ru(s)": [2.06, 2.19], "C22–Ru(s)": [2.13], "C24–Ru(s)": [2.21], "O29–Ru(s)": [2.09, 2.14], "O30–Ru(s)": [2.09, 2.13]}, "own_bonds_Å": {"C2–C6": 1.5, "Ru1–O7": 2.0, "C6–O7": 1.29, "C6–C8": 1.43, "C8–C10": 1.45, "C10–C11": 1.51, "Ru1–O15": 2.12, "C10–O15": 1.27, "C16–C20": 1.52, "C20–O21": 1.41, "C20–C22": 1.52, "C22–C24": 1.45, "C24–C25": 1.51, "Ru1–O29": 2.12, "C24–O29": 1.44, "C20–O30": 1.46}, "bader_charge_e": -1.56, "bader_charges_e": {"Ru1": 0.72, "C2": 0.01, "C6": 0.7, "O7": -1.08, "C8": -0.14, "C10": 0.79, "C11": -0.01, "O15": -1.08, "C16": 0.03, "C20": 0.89, "O21": -0.97, "C22": -0.12, "C24": 0.29, "C25": 0.03, "O29": -0.99, "O30": -0.94}, "work_function_eV": {"clean": 5.2, "with_it": 4.1}, "d_band_centre_of_the_bonded_atoms_when_clean_eV": -1.38, "largest_move_of_a_slab_atom_Å": 0.19, "wavenumbers_cm-1": "42 50 78 84 95 128 129 150 159 166 170 173 185 208 215 221 230 240 251 258 264 274 299 311 354 374 381 406 430 457 470 492 528 537 555 570 604 649 652 702 761 792 795 887 891 900 909 966 976 976 985 994 1002 1031 1047 1101 1144 1161 1205 1217 1333 1342 1345 1348 1353 1355 1372 1386 1395 1396 1414 1416 1420 1425 1428 1474 2776 2867 2882 2935 2939 2945 2946 2982 3004 3023 3033 3036 3045 3052"}}, "notes": ["Whatever has over nine atoms other than H is in a wider cell than the rest. Each energy is taken against its own cell's clean slab."], "run_times": ["a search for a fragment's poses with the learned potential PET-MAD (125 atoms): 1,659 s on 16 vCPUs (Intel Xeon).", "a search for a step's saddles with the learned potential PET-MAD (126 atoms): 8,708 s on 16 vCPUs (Intel Xeon).", "rev-vdW-DF2 search for a saddle and its ends in our DFT code, with the learned potential PET-MAD choosing the steps (126 atoms): 20,676 s on 16 vCPUs (Intel Xeon).", "rev-vdW-DF2 relaxation of a slab in our DFT code (96 atoms): 107 s on 16 vCPUs (Intel Xeon).", "rev-vdW-DF2 single point on a slab in our DFT code, with a search for lower electronic states, 3 runs (96 to 126 atoms): 45 to 998 s each on 16 vCPUs (AMD EPYC, Intel Xeon).", "r²SCAN+rVV10 single point on a slab in our DFT code, with a search for lower electronic states, 2 runs (96 to 126 atoms): 422 to 660 s each on 16 vCPUs (Intel Xeon).", "optB88-vdW single point on a slab in our DFT code, with a search for lower electronic states, 2 runs (96 to 126 atoms): 58 to 140 s each on 16 vCPUs (AMD EPYC, Intel Xeon).", "RPBE single point on a slab in our DFT code, with a search for lower electronic states, 2 runs (96 to 126 atoms): 39 to 109 s each on 16 vCPUs (AMD EPYC, Intel Xeon).", "searches for saddles and their ends with a learned potential, and not DFT (126 atoms): 32 s on one shared H100.", "rev-vdW-DF2 relaxation of a held top in our DFT code, with the learned potential PET-MAD choosing the steps (126 atoms): 201 s on 16 vCPUs (AMD EPYC).", "rev-vdW-DF2 force constants of an adsorbate by finite differences in our DFT code, 5 runs (126 atoms): 1,286 to 2,235 s each on 16 vCPUs (AMD EPYC, Intel Xeon)."]}